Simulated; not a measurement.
{"formula": "LaRuPdSi2", "space_group": "I-4m2", "property": "plasma frequency and Fermi velocity", "method": {"name": "r²SCAN", "program": "The DFT code and BoltzTraP2 26.3.1", "known_error": "In our tests on 28 metals, its plasma frequencies missed the measured ones by 13% in the median and were mostly too high, most of all in the magnets Fe and FeSn, at 1.7 and 2.6 times the measured."}, "notes": ["BoltzTraP2 interpolated the bands from 210 irreducible k-points. The sums over the Fermi surface are at 300 K, without spin–orbit coupling. The plasma frequency is Drude's, unscreened. All electrons are taken to have one mean free path λ, which isn't calculated. Correlations that make electrons heavier are left out."], "values": {"plasma_frequency_eV": 3.87, "rms_fermi_velocity_1e5_m_per_s": 4.47, "resistivity_times_mean_free_path_1e-16_ohm_m2": 16.4, "lowest_plasma_frequency_eV": 3.33, "highest_plasma_frequency_eV": 4.76, "resistivity_times_mean_free_path_along_best_axis_1e-16_ohm_m2": 11.7, "resistivity_times_mean_free_path_along_worst_axis_1e-16_ohm_m2": 20.5}, "structure": {"cell": {"a": 4.143, "c": 10.418}, "sites": [["La", "2a", 0, 0, 0], ["Ru", "2c", 0, 0.5, 0.25], ["Pd", "2d", 0, 0.5, 0.75], ["Si", "4e", 0, 0, 0.3719]], "relaxed_in": "r²SCAN", "starting_structure": "a calculated one from the Open Quantum Materials Database"}, "ground_state": {"method": "r²SCAN", "program": "dft", "energy_above_hull_meV_per_atom": 44, "magnetic_order": "none"}, "notes_on_the_results": {"notes": ["The plasma frequency is 3.33 eV in the ab plane and 4.76 along c, with a root mean square of 3.87. On their own k-mesh, these sums have 0.51 states per eV and atom at the Fermi level.", "The resistivity times λ is 20.5 × 10⁻¹⁶ Ω m² in the ab plane and 11.7 along c, with a harmonic mean of 16.4."]}, "run_times": {"this_property": ["r²SCAN single point with band energies, 3 runs (5 atoms, 512 k-points): from 11 s (bands at 89 k-points) to 26 s (bands at 320 k-points) on 4 vCPUs (AMD EPYC), summing to 51 s.", "BoltzTraP2, band interpolation and Boltzmann transport, 2 runs (5 atoms, 5 bands): 6 s (89 irreducible k-points) and 6 s (210 irreducible k-points) on 4 vCPUs (AMD EPYC).", "Together these used 4.2 vCPU-minutes."]}}